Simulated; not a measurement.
{"formula": "SrHo2CuO5", "space_group": "Pnma", "property": "electric field gradients and quadrupole couplings", "method": {"name": "r²SCAN+U (U = 3 eV on Cu)", "program": "our DFT code", "known_error": "In our tests on 74 crystals, none a known magnet or with a U, 83 quadrupole couplings lay typically 10% from the measured ones, but small ones can be far off, and in four salts with nearly degenerate d orbitals Fe's Mössbauer splittings were mostly 1.6 to 3 times too large."}, "notes": ["The gradients are for atoms at rest. Vzz is the tensor's principal value of largest size. A coupling is the size of eQVzz/h, for the isotope's tabulated quadrupole moment Q (Stone, IAEA, INDC(NDS)-0833, 2021). A site's number counts its element's sites in the structure's order.", "The gradients are those of the magnetic state, whose order, uneven filling of the orbitals or slight distortion can give a site a gradient or an asymmetry that the structure's symmetry forbids. Where it makes a site's atoms differ, the largest is given. An NQR line leaves out the hyperfine field of that order, which would split it.", "Any hyperfine field from the 4f moments of Ho is left out.", "The remaining notes are on the crystal's structure and ground state.", "Ho is calculated as trivalent, with its 4f electrons held in the core, so their moment and levels are left out. Its PAW file is pslibrary's, regenerated with an added f projector that was set by agreement with VASP.", "In our tests on ten oxides and oxychlorides of divalent Cu, the gap in r²SCAN with a U missed measured ones by 0.4 eV on average, and was from 1.0 too narrow to 0.4 too wide.", "r²SCAN+U can choose the wrong magnetic order, or give one to a crystal that really has none."], "caution": "The crystal's structure or ground state is in some doubt; see the notes after the results.", "structure": {"cell": {"a": 11.949, "b": 5.578, "c": 7.049}, "sites": [["Sr", "4c", 0.0887, 0.25, 0.0797], ["Ho", "4c", 0.2124, 0.25, 0.6161], ["Ho", "4c", 0.4266, 0.25, 0.8955], ["Cu", "4c", 0.3382, 0.25, 0.2837], ["O", "4c", 0.4046, 0.25, 0.5749], ["O", "8d", 0.0665, 0.5072, 0.6662], ["O", "8d", 0.2244, 0.0052, 0.3519]], "relaxed_in": "r²SCAN+U (U = 3 eV on Cu)", "starting_structure": "a measured one from the Crystallography Open Database"}, "values": {"sites": {"Sr": {"Vzz_1e21_V_per_m2": 7.54, "asymmetry": 0.54, "isotope": "87Sr", "quadrupole_coupling_size_MHz": 55.6, "highest_NQR_line_MHz": 9.05}, "Ho1": {"Vzz_1e21_V_per_m2": null}, "Ho2": {"Vzz_1e21_V_per_m2": null}, "Cu": {"Vzz_1e21_V_per_m2": -13.6, "asymmetry": 0.02, "Vzz_axis": "at 83° to its shortest bond (to O)", "isotope": "63Cu", "quadrupole_coupling_size_MHz": 72.1, "highest_NQR_line_MHz": 36.0}, "O1": {"Vzz_1e21_V_per_m2": -1.44, "asymmetry": 0.53, "isotope": "17O", "quadrupole_coupling_size_MHz": 0.889, "highest_NQR_line_MHz": 0.254}, "O2": {"Vzz_1e21_V_per_m2": 4.32, "asymmetry": 0.44, "isotope": "17O", "quadrupole_coupling_size_MHz": 2.67, "highest_NQR_line_MHz": 0.774}, "O3": {"Vzz_1e21_V_per_m2": 4.13, "asymmetry": 0.61, "isotope": "17O", "quadrupole_coupling_size_MHz": 2.56, "highest_NQR_line_MHz": 0.722}}}, "ground_state": {"method": "r²SCAN+U", "program": "our DFT code", "energy_above_hull_meV_per_atom": 22, "magnetic_order_without_4f_moments": "antiferromagnetic"}, "notes_on_the_results": {"notes": ["In 10²¹ V/m², Vzz comes out as −4.6 (asymmetry 0.32) at Ho1 and −4.85 (asymmetry 0.07) at Ho2. That isn't given as a value, since the 4f electrons are frozen as a round shell, which leaves out their own gradient.", "Among the atoms of Cu, Vzz lies along 2 different directions.", "By Löwdin's projections, Cu's d orbitals hold 9.30 electrons, and dxy + dx²−y² − (dxz + dyz)/2 − dz² is −0.57, with z along the axis of Vzz. These counts move charge from anions to cations, so they compare only between sites with like neighbours, and to about 0.03 electron. A positive imbalance makes Vzz more positive, but uneven p orbitals, which aren't counted, often outweigh it.", "The remaining notes are on the crystal's structure and ground state.", "The electrons with a U may settle in several states, and this is the lowest that a search found in this cell."]}, "run_times": {"this_property": ["Our DFT code, r²SCAN+U single point with electric field gradients (72 atoms, 48 k-points, spin-polarised): 2.0 min on 16 vCPUs (AMD EPYC).", "Our DFT code, r²SCAN+U single point (72 atoms, 48 k-points, spin-polarised): 2.8 min on 16 vCPUs (AMD EPYC).", "Together these used 77 vCPU-minutes."]}}